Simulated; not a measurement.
{"formula": "CaHfO3", "space_group": "R-3", "property": "relaxed structure and formation energy", "method": {"name": "r²SCAN", "program": "dft", "known_error": "On oxides and halides in our tests, it missed measured formation enthalpies by 0.07 eV per atom and volumes by 1% on average. Its competing phases and elements may have used any of our builds. Put on one zero, their energies agreed within 0.13 meV per atom in nine of ten, but about one magnetic run in fifty ended in another state."}, "notes": ["A learned potential took the relaxation's first steps, and DFT finished it. No distortion of lower symmetry was looked for, except any that an order of spins or orbitals brings, so the crystal may be unstable against one.", "The values with spin–orbit coupling rest on a further run, with no atom moved. All the others leave it out.", "The hull is built from a list of measured and predicted phases of these elements, in the same method. Most of those were relaxed by a learned potential and then loosely by DFT, which in a few left the potential's cell as it was.", "In our tests the cohesive energies of 22 transition metals missed by 0.4 eV per atom on average, and a compound carries its elements' errors in proportion.", "The formation energy is relative to fcc Ca, hcp Hf and O₂ molecules.", "The gap in r²SCAN is typically 20 to 30% too narrow, by our tests."], "structure": {"cell": {"a": 5.541, "c": 15.222}, "sites": [["Ca", "6c", 0, 0, 0.1382], ["Hf", "6c", 0, 0, 0.3495], ["O", "18f", 0.0204, 0.3912, 0.9235]], "relaxed_in": "r²SCAN", "before_relaxation": {"source": "a calculated one from the Open Quantum Materials Database", "space_group": "R-3", "cell": {"a": 5.527, "c": 15.146}, "sites": [["Ca", "6c", 0, 0, 0.1378], ["Hf", "6c", 0, 0, 0.3494], ["O", "18f", 0.0206, 0.3906, 0.9231]]}}, "values": {"formation_energy_eV_per_atom": -3.623, "energy_above_hull_meV_per_atom": 31, "cohesive_energy_eV_per_atom": 7.02, "band_gap_eV": 5.66, "gap_is_direct": false, "least_direct_gap_eV": 5.72, "density_g_per_cm3": 6.56, "volume_Å3_per_atom": 13.49, "magnetic_order": "none", "formation_energy_with_spin_orbit_eV_per_atom": -3.621, "band_gap_with_spin_orbit_eV": 5.64, "least_direct_gap_with_spin_orbit_eV": 5.71, "dimensions_of_bonding": 3, "is_polar": false, "nearest_neighbours_Å": {"Hf–O": 2.04, "Ca–O": 2.31}, "neighbours": {"Ca": "6 O (3 at 2.31 and 3 at 2.44 Å) [CaO₆ octahedron, angles 71 to 105°]", "Hf": "6 O (3 at 2.04 and 3 at 2.16 Å) [HfO₆ octahedron, angles 79 to 101°]", "O": "2 Hf at 2.04 and 2.16 Å and 2 Ca at 2.31 and 2.44 Å"}, "shortest_distances_of_other_pairs_Å": {"Ca–Hf": 3.22, "Hf–Hf": 3.24, "Ca–Ca": 3.31}, "lowest_mixture_of_other_formulas": [{"formula": "Ca2HfO4", "space_group": "Pbam", "share_of_atoms": 0.583, "formation_energy_eV_per_atom": -3.527, "structure_is_from": "the Materials Project"}, {"formula": "Ca2Hf7O16", "space_group": "R-3", "share_of_atoms": 0.417, "formation_energy_eV_per_atom": -3.739, "structure_is_from": "the Materials Project"}], "energy_above_that_mixture_meV_per_atom": -7}, "measured": ["Measured on CaHfO3 (Pnma): formation enthalpy -425.1 kcal/mol (298 K)."], "notes_on_the_results": {"notes": ["Through its 6 O, Ca shares a face with 1 Hf, edges with 3 Ca, and corners with 9 Hf. Through its 6 O, Hf shares a face with 1 Ca, edges with 3 Hf, and corners with 9 Ca.", "The crystal lies 31 meV per atom above another structure of this formula, one from the Materials Project in space group Pnma. That structure has a formation energy of −3.654 eV per atom and 12.7 Å³ per atom, and is listed with 20 atoms in its primitive cell. On its own mesh of k-points, that structure's gap is 5.0 eV in r²SCAN.", "No moments survive from a start with parallel spins.", "The band gap is indirect, from a point near k = (0, 0.4, 0.53) to Γ. The least direct gap lies at Γ. Here k is in the reciprocal axes of the conventional cell."]}, "run_times": {"relaxation_and_ground_state": ["The learned potential PET-MAD, first guess at the structure, which DFT may not use (10 atoms): 10 s on 4 vCPUs (Intel Xeon).", "r²SCAN single point, 3 runs (10 atoms): from 4 s (4×4×4 k-mesh) to 12 s (4×4×4 k-mesh, spin-polarised) on 4 vCPUs (AMD EPYC), summing to 27 s.", "r²SCAN relaxation (10 atoms, 4×4×4 k-mesh, 5 steps): 8 s on 4 vCPUs (AMD EPYC).", "r²SCAN single point with band energies, 3 runs (10 atoms, 4×4×4 k-mesh): from 7 s (bands at 22 k-points) to 9 s (bands at 89 k-points) on 4 vCPUs (AMD EPYC), summing to 23 s.", "r²SCAN+SOC single point with band energies (10 atoms, 4×4×4 k-mesh, bands at 10 k-points): 6 s on 16 vCPUs (AMD EPYC).", "Together these used 6.1 vCPU-minutes."]}}